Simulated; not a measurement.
{"formula": "Ta4NbGeB2", "space_group": "I4/mcm", "property": "Bader charges", "method": {"name": "r²SCAN, with Bader's analysis of the density", "program": "our DFT code", "known_error": "In our tests on over 100 crystals, our DFT code's and VASP's mean charges of an element differed by 0.01 e in the median, and by about 0.3 e at most, in perchlorates, where our DFT code's match a calculation with all the electrons."}, "notes": ["A Bader charge is not an oxidation state: in a salt it's usually smaller, and in an alloy it also counts how the atoms share the space.", "Our own script averages the atoms' charges, and gives any maximum of the density on a bond between two like atoms of a non-metal or metalloid to those atoms.", "Electrons between the atoms, as in an electride, count as an atom's unless the density has a maximum there.", "The values leave out spin–orbit coupling."], "structure": {"cell": {"a": 6.256, "c": 11.605}, "sites": [["Ta", "16l", 0.1668, 0.6668, 0.1368], ["Nb", "4c", 0, 0, 0], ["Ge", "4a", 0, 0, 0.25], ["B", "8h", 0.3828, 0.8828, 0]], "relaxed_in": "r²SCAN", "starting_structure": "a calculated one, made by putting other elements into a structure from the Materials Project or the Crystallography Open Database and relaxing it with the learned potential PET-OMat"}, "values": {"mean_charges_e": {"Ta": 0.94, "Nb": 0.63, "Ge": -1.52, "B": -1.44}, "mean_basin_volumes_Å3": {"Ta": 14.9, "Nb": 13.6, "Ge": 18.2, "B": 11.1}}, "ground_state": {"method": "r²SCAN", "program": "our DFT code", "energy_above_hull_meV_per_atom": 2, "magnetic_order": "none"}, "run_times": {"this_property": ["Our DFT code, r²SCAN single point with Bader charges (16 atoms, 432 k-points): 70 s on 4 vCPUs (AMD EPYC)."]}}